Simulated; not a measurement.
{"formula": "KMnO4", "space_group": "Pnma", "property": "Bader charges", "method": {"name": "r²SCAN, with Bader's analysis of the density", "program": "our DFT code", "known_error": "In our tests on over 100 crystals, our DFT code's and VASP's mean charges of an element differed by 0.01 e in the median, and by about 0.3 e at most, in perchlorates, where our DFT code's match a calculation with all the electrons."}, "notes": ["A Bader charge is not an oxidation state: in a salt it's usually smaller, and in an alloy it also counts how the atoms share the space.", "Our own script averages the atoms' charges, and gives any maximum of the density on a bond between two like atoms of a non-metal or metalloid to those atoms.", "The remaining notes are on the crystal's structure and ground state.", "The gap in r²SCAN is typically 20 to 30% too narrow, by our tests."], "caution": "The crystal's structure or ground state is in some doubt; see the notes after the results.", "values": {"mean_charges_e": {"K": 0.91, "Mn": 2.07, "O": -0.75}, "mean_basin_volumes_Å3": {"K": 19.1, "Mn": 7.0, "O": 17.0}}, "structure": {"cell": {"a": 9.037, "b": 5.649, "c": 7.361}, "sites": [["K", "4c", 0.1816, 0.25, 0.1572], ["Mn", "4c", 0.0628, 0.25, 0.6923], ["O", "4c", 0.1877, 0.25, 0.5397], ["O", "4c", 0.403, 0.25, 0.8981], ["O", "8d", 0.0811, 0.0194, 0.8163]], "relaxed_in": "r²SCAN", "starting_structure": "a calculated one from the Materials Project"}, "ground_state": {"method": "r²SCAN", "program": "our DFT code", "energy_above_hull_meV_per_atom": 25, "magnetic_order": "none"}, "notes_on_the_results": {"notes": ["The remaining notes are on the crystal's structure and ground state.", "The crystal's relaxation moved far from the starting structure."]}, "run_times": {"this_property": ["Our DFT code, r²SCAN single point with Bader charges (24 atoms, 96 k-points): 38 s on 4 vCPUs (AMD EPYC)."]}}